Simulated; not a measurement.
{"formula": "Li2ZrN2", "space_group": "P-3m1", "property": "orbital make-up of the electronic states", "method": {"name": "r²SCAN, with Löwdin's projections of the states", "program": "our DFT code", "known_error": "In our tests on 61 crystals, our DFT code and VASP agreed within 0.05 eV on a centre and 1 point on a share nine times in ten, but another choice of orbitals often changes a share by 10 to 60% of itself, and typically moves a centre by 0.1 eV, or by 0.3 for an early metal's d and 0.7 for a metal's p."}, "notes": ["Our DFT code projects the states on free atoms' orbitals, made orthogonal by Löwdin's method, and our own script averages over energy, so counts and shares are approximate.", "A shell's centre is the mean energy of the middle 80% of its filled states, over all its element's atoms, and its marks are the means around their 10% and 90% points. Its count includes its share of the bonds, so a formally empty shell has one too.", "What a shell has below the lowest energy that is counted, as in the 2s bands of N, O and F, is left out, so its count can be short.", "Energies are from the valence-band top, and states are counted down to −12 eV. A shell may have gaps between its marks, so its centre is a mean and needn't be a level. Weight in a distant band can pull a mark far out, and the centre too.", "The shares of the highest filled and the lowest empty state are means over any states that are degenerate with them. Those within 0.3 eV can differ, since a flatter band nearby can outweigh that state.", "The rest of the states lies in shells that aren't named, such as most elements' outer s, or in no orbital, as between the atoms. Most metals' empty p shells aren't projected on, so their neighbours' counts and shares take in part of that weight.", "The remaining notes are on the crystal's structure and ground state.", "The gap in r²SCAN is typically 20 to 30% too narrow, by our tests."], "structure": {"cell": {"a": 3.279, "c": 5.428}, "sites": [["Li", "2d", "1/3", "2/3", 0.3842], ["Zr", "1a", 0, 0, 0], ["N", "2d", "1/3", "2/3", 0.777]], "relaxed_in": "r²SCAN", "starting_structure": "a calculated one from the Materials Project"}, "values": {"filled_shells": {"Zr 4d": {"electrons_per_atom": 2.1, "centre_eV": -2.86, "lower_mark_eV": -3.9, "upper_mark_eV": -1.6}, "N 2p": {"electrons_per_atom": 4.5, "centre_eV": -2.16, "lower_mark_eV": -3.6, "upper_mark_eV": -0.7}}, "shares_within_0.3_eV_of_the_valence_band_top_percent": {"N 2p": 94, "Zr 4d": 3, "the rest": 3}, "shares_within_0.3_eV_of_the_conduction_band_bottom_percent": {"Zr 4d": 69, "N 2p": 21, "the rest": 9}, "shares_of_the_highest_filled_state_percent": {"N 2p": 97, "the rest": 3}, "shares_of_the_lowest_empty_state_percent": {"Zr 4d": 74, "N 2p": 18, "the rest": 8}}, "ground_state": {"method": "r²SCAN", "program": "our DFT code", "energy_above_hull_meV_per_atom": 0, "magnetic_order": "none"}, "run_times": {"this_property": ["Our DFT code, r²SCAN single point with density of states (5 atoms, 405 k-points, 4,000-point k-mesh for the density of states): 7 s on 4 vCPUs (AMD EPYC)."]}}